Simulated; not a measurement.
{"material": "amorphous Ni₈₂La₁₂P₆", "nominal_atomic_percent": {"La": 12.0, "Ni": 82.0, "P": 6.0}, "how_its_cells_were_made": "The learned potential PET-MAD-S 1.6 cooled 6 melts of about 100 atoms (starting temperature 1700 to 2000 K) at 18 to 22 K/ps, with its pressure corrected to DFT's, to 45% of their starting temperature, and then to 300 K in a few ps. VASP, in r²SCAN at one k-point, with collinear spin from a ferromagnetic start, then relaxed each glass's atoms and volume at 0 K. So fast a quench leaves more disorder than a real glass has, and the composition may really crystallise or unmix.", "cell": "Number 2 of 6. One cell's values scatter about the glass's.", "atoms_in_the_cell": {"La": 12, "Ni": 82, "P": 6}, "structure": {"method": "A learned potential's quench, relaxed in r²SCAN by VASP.", "cubic_cell_side_angstrom": 11.026, "positions_angstrom": {"La": [[3.3, 1.08, 0.25], [10.98, 1.38, 5.66], [3.52, 2.32, 3.74], [1.4, 4.07, 10.22], [1.68, 7.46, 6.27], [6.39, 4.46, 8.48], [9.04, 10.17, 10.37], [2.63, 4.01, 6.92], [6.16, 7.53, 10.04], [7.43, 0.49, 5.12], [7.34, 6.09, 4.89], [3.04, 6.73, 1.17]], "Ni": [[8.72, 6.55, 2.39], [2.12, 9.45, 0.95], [3.99, 4.19, 9.84], [3.66, 6.34, 8.88], [8.46, 8.77, 3.6], [4.99, 2.13, 6.13], [8.91, 3.49, 4.91], [10.49, 9.47, 4.58], [8.78, 2.32, 7.39], [2.33, 8.63, 9.39], [10.81, 5.2, 5.58], [8.63, 8.53, 8.19], [10.24, 7.17, 4.21], [4.48, 10.86, 4.81], [9.2, 1.53, 0.9], [1.46, 8.07, 3.28], [6.55, 1.59, 7.95], [9.29, 4.01, 9.53], [10.37, 6.11, 10.27], [9.77, 0.11, 2.9], [3.35, 9.52, 6.42], [0.07, 6.36, 1.63], [7.7, 3.29, 0.25], [7.02, 3.31, 6.23], [9.68, 7.15, 6.6], [6.31, 3.05, 4.08], [2.9, 0.87, 6.52], [10.14, 9.64, 6.85], [4.47, 8.56, 8.2], [1.04, 10.51, 9.81], [1.82, 10.35, 4.9], [10.95, 8.16, 8.56], [4.14, 1.94, 8.45], [10.85, 1.78, 10.16], [6.15, 9.36, 3.7], [0.37, 8.27, 10.89], [8.23, 1.75, 9.6], [3.6, 3.96, 1.29], [9.91, 4.13, 0.93], [5.51, 0.48, 2.57], [5.42, 7.36, 2.77], [5.02, 0.0, 7.16], [6.87, 7.25, 7.35], [8.66, 6.27, 8.69], [5.63, 2.48, 10.22], [6.59, 9.55, 7.76], [5.72, 2.77, 1.74], [3.27, 10.69, 8.67], [8.12, 5.67, 0.08], [1.3, 10.21, 7.42], [5.78, 11.02, 9.55], [10.5, 0.62, 8.19], [8.04, 8.87, 5.9], [10.93, 3.13, 7.99], [4.54, 9.32, 1.85], [10.05, 4.85, 3.3], [4.16, 9.45, 10.53], [7.68, 1.79, 2.65], [9.89, 2.53, 3.01], [1.47, 6.56, 9.36], [6.86, 1.02, 0.51], [5.48, 8.66, 5.84], [1.05, 1.35, 2.98], [2.89, 4.98, 3.82], [2.99, 10.7, 2.85], [0.29, 0.06, 0.95], [0.84, 3.51, 4.32], [7.81, 4.19, 2.55], [8.33, 11.01, 7.74], [9.04, 4.59, 7.03], [1.66, 1.5, 8.47], [4.71, 6.52, 6.86], [4.94, 4.48, 5.44], [7.69, 10.48, 2.15], [10.92, 5.57, 7.97], [4.31, 6.59, 4.64], [5.71, 4.7, 0.38], [1.26, 4.06, 2.08], [10.34, 8.77, 2.11], [3.74, 8.74, 4.06], [7.34, 8.27, 1.4], [5.19, 4.91, 2.98]], "P": [[6.07, 10.07, 0.59], [0.19, 2.32, 1.24], [6.69, 5.99, 1.77], [0.96, 5.87, 3.63], [9.38, 7.52, 0.56], [0.85, 10.17, 2.9]]}}, "density": {"method": "The volume that VASP's r²SCAN gave after the learned potential's quench.", "known_error": "Against 31 measured amorphous metals it was 3% high on average, and its root-mean-square error in a change was 9%.", "g_per_cm3": 8.26}}